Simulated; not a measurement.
{"material": "amorphous Ti₀.₈Be₀.₂O₁.₈ on 4H-SiC", "family": "amorphous insulators on GaN and silicon carbide", "design": {"channel": "4H-SiC", "host": "Ti", "guest": "Be", "share": 0.2, "nitrogen": 0}, "what": "one periodic stack of amorphous Ti₀.₈Be₀.₂O₁.₈ and 4H-SiC(0001), with two interfaces", "formula": "Be7Ti28C120H24O75Si120", "method": "Quenched from the melt with the learned potential PET-MAD, and partly relaxed in r²SCAN with the channel's inner planes held. The barriers use this stack's line-up, HSE06 edges for the channel, and dielectric-dependent PBE0 edges for the vibrating glass. The channel is two mirrored halves, whose backs are capped with hydrogen and face each other across a gap.", "check_against_measurements": {"summary": "Barriers for holes were compared with 18 photoemission values from three groups, mostly of simple oxides on GaN. A change of insulator within one group's values was 0.63 eV off, against 1.03 eV for predicting no change, but among the metal oxides alone it was hardly better than predicting no change. Barriers for electrons failed the same check (1.6 eV off, no better than no change), and oxynitrides, the interface's own dipole and the other properties are unchecked.", "properties": {"barrier for holes": {"bar": "missed, with an error in a change of 0.63 eV, where 0.5 was allowed and predicting no change gives 1.03", "least_change_taken_as_resolved": "0.65 eV"}}, "failed": {"barrier for electrons": "an error in a change of 1.63 eV, against a bar of 0.50 and 1.60 for predicting no change"}}, "known_limit": "Against 12 measured cases on GaN and SiC, ten of this method's conduction edges were within about 0.8 eV, as often high as low. MgO's was about 3 eV too low, and that of an oxide of Al and Ti 1.5 eV too high. So a change in the barrier for electrons between insulators was no better than predicting none.", "caveats": ["By our own rule, a cell is partly crystallised if its cations' strongest Bragg peak is over half a perfect crystal's. Glassy ones have 0.15 to 0.4 of it, and some lie between.", "The hybrid's gaps of these glasses can miss those of real films by about 2 eV either way. Silica's is 9.9 eV against a measured 8.9 (Afanas'ev and Stesmans, 2000), and MgO's barriers on GaN are 2.3 eV for holes and 0.1 for electrons, against a measured 1.2 and 2.8 (Supardan and colleagues, 2019)."], "quench_ps": 13.8, "partly_crystallised": false, "strongest_bragg_peak_of_the_cations": 0.35, "barriers_ev": {"electrons": -0.086, "holes": 1.739}, "r2scan_gap_at_one_k_point_ev": 2.082, "largest_force_left_ev_angstrom": 0.12, "structure_from_learned_potential": {"lattice_angstrom": [[9.228, 5.328, 0.0], [-9.228, 5.328, 0.0], [0.0, 0.0, 44.428]], "sites_fractional": [["Si", 0.998, 0.5005, 0.6154], ["Si", 0.1625, 0.8311, 0.6158], ["Si", 0.9951, 0.001, 0.6166], ["Si", 0.1646, 0.336, 0.6169], ["Si", 0.331, 0.6681, 0.6163], ["Si", 0.3344, 0.1699, 0.6176], ["Si", 0.4952, 0.4992, 0.6171], ["Si", 0.6654, 0.8369, 0.6181], ["Si", 0.4992, 1.0, 0.6176], ["Si", 0.665, 0.3339, 0.6157], ["Si", 0.8301, 0.664, 0.6165], ["Si", 0.8315, 0.1685, 0.6157], ["C", 0.1649, 0.666, 0.6016], ["C", 0.3319, 0.0006, 0.6037], ["C", 0.1657, 0.168, 0.6037], ["C", 0.3312, 0.5013, 0.6025], ["C", 0.4983, 0.8339, 0.603], ["C", 0.4994, 0.3354, 0.6023], ["C", 0.6636, 0.6679, 0.6038], ["C", 0.8299, 0.001, 0.6021], ["C", 0.6636, 0.1665, 0.6024], ["C", 0.8316, 0.4991, 0.6017], ["C", 0.9966, 0.8338, 0.6029], ["C", 0.9985, 0.3339, 0.6021], ["Si", 0.1665, 0.6664, 0.5597], ["Si", 0.3334, 0.0003, 0.5607], ["Si", 0.1666, 0.167, 0.5607], ["Si", 0.333, 0.5002, 0.5602], ["Si", 0.4999, 0.8335, 0.5605], ["Si", 0.4999, 0.3338, 0.5601], ["Si", 0.6659, 0.667, 0.5608], ["Si", 0.8324, 0.9999, 0.5601], ["Si", 0.6659, 0.1663, 0.5601], ["Si", 0.833, 0.4997, 0.5597], ["Si", 0.9992, 0.8334, 0.5603], ["Si", 0.9999, 0.3334, 0.5599], ["C", 0.1667, 0.5, 0.5461], ["C", 0.3333, 0.8333, 0.5461], ["C", 0.1667, 1.0, 0.5461], ["C", 0.3333, 0.3333, 0.5461], ["C", 0.5, 0.6667, 0.5461], ["C", 0.5, 0.1667, 0.5461], ["C", 0.6667, 0.5, 0.5461], ["C", 0.8333, 0.8333, 0.5461], ["C", 0.6667, 1.0, 0.5461], ["C", 0.8333, 0.3333, 0.5461], ["C", 0.0, 0.6667, 0.5461], ["C", 0.0, 0.1667, 0.5461], ["Si", 0.1667, 0.5, 0.5035], ["Si", 0.3333, 0.8333, 0.5035], ["Si", 0.1667, 1.0, 0.5035], ["Si", 0.3333, 0.3333, 0.5035], ["Si", 0.5, 0.6667, 0.5035], ["Si", 0.5, 0.1667, 0.5035], ["Si", 0.6667, 0.5, 0.5035], ["Si", 0.8333, 0.8333, 0.5035], ["Si", 0.6667, 1.0, 0.5035], ["Si", 0.8333, 0.3333, 0.5035], ["Si", 0.0, 0.6667, 0.5035], ["Si", 0.0, 0.1667, 0.5035], ["C", 0.1667, 0.6667, 0.4893], ["C", 0.3333, 0.0, 0.4893], ["C", 0.1667, 0.1667, 0.4893], ["C", 0.3333, 0.5, 0.4893], ["C", 0.5, 0.8333, 0.4893], ["C", 0.5, 0.3333, 0.4893], ["C", 0.6667, 0.6667, 0.4893], ["C", 0.8333, 0.0, 0.4893], ["C", 0.6667, 0.1667, 0.4893], ["C", 0.8333, 0.5, 0.4893], ["C", 0.0, 0.8333, 0.4893], ["C", 0.0, 0.3333, 0.4893], ["Si", 0.1667, 0.6667, 0.4468], ["Si", 0.3333, 0.0, 0.4468], ["Si", 0.1667, 0.1667, 0.4468], ["Si", 0.3333, 0.5, 0.4468], ["Si", 0.5, 0.8333, 0.4468], ["Si", 0.5, 0.3333, 0.4468], ["Si", 0.6667, 0.6667, 0.4468], ["Si", 0.8333, 0.0, 0.4468], ["Si", 0.6667, 0.1667, 0.4468], ["Si", 0.8333, 0.5, 0.4468], ["Si", 0.0, 0.8333, 0.4468], ["Si", 0.0, 0.3333, 0.4468], ["C", 1.0, 0.5, 0.4328], ["C", 0.1667, 0.8333, 0.4328], ["C", 0.0, 0.0, 0.4328], ["C", 0.1667, 0.3333, 0.4328], ["C", 0.3333, 0.6667, 0.4328], ["C", 0.3333, 0.1667, 0.4328], ["C", 0.5, 0.5, 0.4328], ["C", 0.6667, 0.8333, 0.4328], ["C", 0.5, 1.0, 0.4328], ["C", 0.6667, 0.3333, 0.4328], ["C", 0.8333, 0.6667, 0.4328], ["C", 0.8333, 0.1667, 0.4328], ["Si", 1.0, 0.5, 0.3901], ["Si", 0.1667, 0.8333, 0.3901], ["Si", 0.0, 0.0, 0.3901], ["Si", 0.1667, 0.3333, 0.3901], ["Si", 0.3333, 0.6667, 0.3901], ["Si", 0.3333, 0.1667, 0.3901], ["Si", 0.5, 0.5, 0.3901], ["Si", 0.6667, 0.8333, 0.3901], ["Si", 0.5, 1.0, 0.3901], ["Si", 0.6667, 0.3333, 0.3901], ["Si", 0.8333, 0.6667, 0.3901], ["Si", 0.8333, 0.1667, 0.3901], ["C", 0.1667, 0.6667, 0.3759], ["C", 0.3333, 0.0, 0.3759], ["C", 0.1667, 0.1667, 0.3759], ["C", 0.3333, 0.5, 0.3759], ["C", 0.5, 0.8333, 0.3759], ["C", 0.5, 0.3333, 0.3759], ["C", 0.6667, 0.6667, 0.3759], ["C", 0.8333, 0.0, 0.3759], ["C", 0.6667, 0.1667, 0.3759], ["C", 0.8333, 0.5, 0.3759], ["C", 0.0, 0.8333, 0.3759], ["C", 0.0, 0.3333, 0.3759], ["H", 0.1667, 0.6667, 0.3519], ["H", 0.3333, 0.0, 0.3519], ["H", 0.1667, 0.1667, 0.3519], ["H", 0.3333, 0.5, 0.3519], ["H", 0.5, 0.8333, 0.3519], ["H", 0.5, 0.3333, 0.3519], ["H", 0.6667, 0.6667, 0.3519], ["H", 0.8333, 0.0, 0.3519], ["H", 0.6667, 0.1667, 0.3519], ["H", 0.8333, 0.5, 0.3519], ["H", 0.0, 0.8333, 0.3519], ["H", 0.0, 0.3333, 0.3519], ["Si", 0.9963, 0.4946, 0.0002], ["Si", 0.1697, 0.8341, 0.0007], ["Si", 0.0047, 0.001, 0.9991], ["Si", 0.1637, 0.3335, 0.9999], ["Si", 0.3373, 0.6688, 0.9988], ["Si", 0.3356, 0.1677, 0.0004], ["Si", 0.5031, 0.5071, 0.999], ["Si", 0.6691, 0.8384, 1.0], ["Si", 0.5046, 0.0058, 0.9995], ["Si", 0.6669, 0.3363, 0.9999], ["Si", 0.8332, 0.6674, 0.0004], ["Si", 0.8338, 0.1683, 0.0014], ["C", 0.1672, 0.6647, 0.0127], ["C", 0.3366, 0.0016, 0.0145], ["C", 0.1687, 0.1685, 0.0137], ["C", 0.3335, 0.5007, 0.0132], ["C", 0.5013, 0.8372, 0.0138], ["C", 0.5007, 0.3376, 0.0135], ["C", 0.6678, 0.6711, 0.0144], ["C", 0.8373, 0.0017, 0.0137], ["C", 0.6678, 0.1705, 0.0146], ["C", 0.8332, 0.5005, 0.0143], ["C", 0.0017, 0.8339, 0.014], ["C", 0.9999, 0.3325, 0.0155], ["Si", 0.1669, 0.6661, 0.0561], ["Si", 0.3342, 0.0003, 0.0568], ["Si", 0.1669, 0.167, 0.0564], ["Si", 0.3334, 0.5001, 0.0561], ["Si", 0.5, 0.834, 0.0564], ["Si", 0.5001, 0.3344, 0.0564], ["Si", 0.6666, 0.6675, 0.0566], ["Si", 0.8342, 1.0, 0.0565], ["Si", 0.6667, 0.1675, 0.0568], ["Si", 0.8331, 0.4998, 0.0567], ["Si", 0.0001, 0.8335, 0.0565], ["Si", 1.0, 0.3332, 0.0572], ["C", 0.1667, 0.5, 0.0707], ["C", 0.3333, 0.8333, 0.0707], ["C", 0.1667, 1.0, 0.0707], ["C", 0.3333, 0.3333, 0.0707], ["C", 0.5, 0.6667, 0.0707], ["C", 0.5, 0.1667, 0.0707], ["C", 0.6667, 0.5, 0.0707], ["C", 0.8333, 0.8333, 0.0707], ["C", 0.6667, 1.0, 0.0707], ["C", 0.8333, 0.3333, 0.0707], ["C", 0.0, 0.6667, 0.0707], ["C", 0.0, 0.1667, 0.0707], ["Si", 0.1667, 0.5, 0.1133], ["Si", 0.3333, 0.8333, 0.1133], ["Si", 0.1667, 1.0, 0.1133], ["Si", 0.3333, 0.3333, 0.1133], ["Si", 0.5, 0.6667, 0.1133], ["Si", 0.5, 0.1667, 0.1133], ["Si", 0.6667, 0.5, 0.1133], ["Si", 0.8333, 0.8333, 0.1133], ["Si", 0.6667, 1.0, 0.1133], ["Si", 0.8333, 0.3333, 0.1133], ["Si", 0.0, 0.6667, 0.1133], ["Si", 0.0, 0.1667, 0.1133], ["C", 0.1667, 0.6667, 0.1275], ["C", 0.3333, 0.0, 0.1275], ["C", 0.1667, 0.1667, 0.1275], ["C", 0.3333, 0.5, 0.1275], ["C", 0.5, 0.8333, 0.1275], ["C", 0.5, 0.3333, 0.1275], ["C", 0.6667, 0.6667, 0.1275], ["C", 0.8333, 0.0, 0.1275], ["C", 0.6667, 0.1667, 0.1275], ["C", 0.8333, 0.5, 0.1275], ["C", 0.0, 0.8333, 0.1275], ["C", 0.0, 0.3333, 0.1275], ["Si", 0.1667, 0.6667, 0.17], ["Si", 0.3333, 0.0, 0.17], ["Si", 0.1667, 0.1667, 0.17], ["Si", 0.3333, 0.5, 0.17], ["Si", 0.5, 0.8333, 0.17], ["Si", 0.5, 0.3333, 0.17], ["Si", 0.6667, 0.6667, 0.17], ["Si", 0.8333, 0.0, 0.17], ["Si", 0.6667, 0.1667, 0.17], ["Si", 0.8333, 0.5, 0.17], ["Si", 0.0, 0.8333, 0.17], ["Si", 0.0, 0.3333, 0.17], ["C", 1.0, 0.5, 0.1841], ["C", 0.1667, 0.8333, 0.1841], ["C", 0.0, 0.0, 0.1841], ["C", 0.1667, 0.3333, 0.1841], ["C", 0.3333, 0.6667, 0.1841], ["C", 0.3333, 0.1667, 0.1841], ["C", 0.5, 0.5, 0.1841], ["C", 0.6667, 0.8333, 0.1841], ["C", 0.5, 1.0, 0.1841], ["C", 0.6667, 0.3333, 0.1841], ["C", 0.8333, 0.6667, 0.1841], ["C", 0.8333, 0.1667, 0.1841], ["Si", 1.0, 0.5, 0.2267], ["Si", 0.1667, 0.8333, 0.2267], ["Si", 0.0, 0.0, 0.2267], ["Si", 0.1667, 0.3333, 0.2267], ["Si", 0.3333, 0.6667, 0.2267], ["Si", 0.3333, 0.1667, 0.2267], ["Si", 0.5, 0.5, 0.2267], ["Si", 0.6667, 0.8333, 0.2267], ["Si", 0.5, 1.0, 0.2267], ["Si", 0.6667, 0.3333, 0.2267], ["Si", 0.8333, 0.6667, 0.2267], ["Si", 0.8333, 0.1667, 0.2267], ["C", 0.1667, 0.6667, 0.2409], ["C", 0.3333, 0.0, 0.2409], ["C", 0.1667, 0.1667, 0.2409], ["C", 0.3333, 0.5, 0.2409], ["C", 0.5, 0.8333, 0.2409], ["C", 0.5, 0.3333, 0.2409], ["C", 0.6667, 0.6667, 0.2409], ["C", 0.8333, 0.0, 0.2409], ["C", 0.6667, 0.1667, 0.2409], ["C", 0.8333, 0.5, 0.2409], ["C", 0.0, 0.8333, 0.2409], ["C", 0.0, 0.3333, 0.2409], ["H", 0.1667, 0.6667, 0.265], ["H", 0.3333, 0.0, 0.265], ["H", 0.1667, 0.1667, 0.265], ["H", 0.3333, 0.5, 0.265], ["H", 0.5, 0.8333, 0.265], ["H", 0.5, 0.3333, 0.265], ["H", 0.6667, 0.6667, 0.265], ["H", 0.8333, 0.0, 0.265], ["H", 0.6667, 0.1667, 0.265], ["H", 0.8333, 0.5, 0.265], ["H", 0.0, 0.8333, 0.265], ["H", 0.0, 0.3333, 0.265], ["O", 0.6516, 0.338, 0.9626], ["O", 0.0125, 0.6221, 0.8057], ["O", 0.9128, 0.7229, 0.8569], ["Be", 0.0405, 0.6813, 0.7725], ["Ti", 0.4899, 0.7629, 0.765], ["Ti", 0.1418, 0.6725, 0.6789], ["O", 0.1676, 0.5088, 0.851], ["O", 0.9877, 0.6616, 0.7015], ["Ti", 0.1581, 0.9715, 0.9407], ["Be", 0.5317, 0.0433, 0.8744], ["Ti", 0.0519, 0.1175, 0.8257], ["O", 0.3843, 0.0009, 0.856], ["O", 0.8255, 0.5599, 0.9094], ["O", 0.5592, 0.5727, 0.8542], ["O", 0.4718, 0.483, 0.6539], ["O", 0.0576, 0.8472, 0.9114], ["O", 0.6555, 0.6561, 0.9122], ["O", 0.161, 0.3527, 0.6537], ["O", 0.7541, 0.7407, 0.8098], ["Ti", 0.8486, 0.6386, 0.8215], ["Ti", 0.2035, 0.4627, 0.8891], ["O", 0.0822, 0.483, 0.9122], ["O", 0.9976, 0.5026, 0.6528], ["Be", 0.5377, 0.598, 0.8865], ["Be", 0.2822, 0.8335, 0.7348], ["Ti", 0.4755, 0.3211, 0.683], ["O", 0.5143, 0.0028, 0.6545], ["O", 0.3627, 0.6748, 0.9621], ["O", 0.3428, 0.5728, 0.7532], ["O", 0.8282, 0.1668, 0.9646], ["O", 0.3102, 0.0888, 0.9106], ["O", 0.3298, 0.0168, 0.7921], ["Ti", 0.9572, 0.1043, 0.889], ["Ti", 0.4932, 0.1949, 0.9339], ["Ti", 0.4594, 0.986, 0.814], ["O", 0.8346, 0.1788, 0.6526], ["O", 0.6546, 0.4762, 0.6998], ["O", 0.6872, 0.8338, 0.7599], ["Ti", 0.3323, 0.5008, 0.6829], ["Be", 0.5603, 0.4278, 0.8473], ["O", 0.1813, 0.8468, 0.964], ["O", 0.6627, 0.851, 0.963], ["O", 0.1305, 0.2736, 0.9011], ["O", 0.1515, 0.8063, 0.6519], ["O", 0.4745, 0.6746, 0.6992], ["Ti", 0.8422, 0.9793, 0.6819], ["O", 0.4317, 0.2804, 0.8554], ["O", 0.5761, 0.1106, 0.9071], ["O", 0.1856, 0.2939, 0.8158], ["Ti", 0.301, 0.4128, 0.7829], ["O", 0.9762, 0.4604, 0.9642], ["O", 0.3959, 0.5756, 0.902], ["O", 0.6655, 0.0059, 0.6991], ["O", 0.2912, 0.2497, 0.7654], ["Ti", 0.7698, 0.1363, 0.8214], ["O", 0.3535, 0.188, 0.6539], ["Ti", 0.9973, 0.3313, 0.9402], ["O", 0.8501, 0.1616, 0.9125], ["O", 0.6966, 0.4697, 0.8274], ["O", 0.3004, 0.8095, 0.6985], ["O", 0.0264, 0.0013, 0.9623], ["Ti", 0.9945, 0.8302, 0.7274], ["O", 0.8202, 0.653, 0.9643], ["O", 0.9253, 0.726, 0.7627], ["Ti", 0.9941, 0.3225, 0.6819], ["O", 0.4492, 0.8661, 0.7403], ["O", 0.5649, 0.8623, 0.9141], ["O", 0.1393, 0.3283, 0.9631], ["Ti", 0.5111, 0.6946, 0.9377], ["Ti", 0.878, 0.7472, 0.8957], ["O", 0.3364, 0.1531, 0.9635], ["O", 0.669, 0.854, 0.655], ["O", 0.0036, 0.9866, 0.7495], ["O", 0.6274, 0.1096, 0.7949], ["Ti", 0.2069, 0.0539, 0.7697], ["O", 0.4402, 0.8149, 0.8011], ["O", 0.1186, 0.0751, 0.8611], ["O", 0.1552, 0.4959, 0.6984], ["O", 0.5254, 0.0306, 0.9624], ["O", 0.6647, 0.3323, 0.6531], ["O", 0.2002, 0.9347, 0.7358], ["O", 0.9652, 0.1647, 0.7001], ["O", 0.8631, 0.8491, 0.7031], ["Ti", 0.8544, 0.8943, 0.7792], ["O", 0.4691, 0.5441, 0.7985], ["O", 0.3284, 0.6711, 0.6536], ["O", 0.0656, 0.9815, 0.802], ["O", 0.9162, 0.1361, 0.8513], ["Be", 0.196, 0.5674, 0.7569], ["O", 0.9746, 0.0003, 0.6528], ["Ti", 0.6574, 0.1662, 0.6826], ["Ti", 0.4886, 0.8411, 0.6878], ["Ti", 0.6662, 0.0285, 0.9339], ["O", 0.5363, 0.3529, 0.915], ["O", 0.1269, 0.4508, 0.7824], ["Ti", 0.3045, 0.112, 0.8695], ["O", 0.8219, 0.6386, 0.6524], ["O", 0.5212, 0.1863, 0.7007], ["O", 0.8623, 0.9162, 0.896], ["O", 0.1629, 0.689, 0.753], ["O", 0.6233, 0.0354, 0.8484], ["O", 0.87, 0.0559, 0.799], ["O", 0.3505, 0.3636, 0.7027], ["Be", 0.5909, 0.6299, 0.8213], ["Ti", 0.6893, 0.5177, 0.9363], ["O", 0.8303, 0.3366, 0.6967], ["Ti", 0.0568, 0.4782, 0.8182], ["Ti", 0.8112, 0.5103, 0.6815], ["O", 0.879, 0.3326, 0.8235], ["O", 0.5202, 0.5337, 0.9621]]}, "structure_after_r2scan": {"lattice_angstrom": [[9.228, 5.328, 0.0], [-9.228, 5.328, 0.0], [0.0, 0.0, 44.428]], "sites_fractional": [["Si", 0.0003, 0.4993, 0.6157], ["Si", 0.1658, 0.8302, 0.6165], ["Si", 0.9974, 0.9995, 0.6165], ["Si", 0.1661, 0.3339, 0.6168], ["Si", 0.3333, 0.6665, 0.6158], ["Si", 0.3363, 0.1682, 0.6177], ["Si", 0.4971, 0.4972, 0.6169], ["Si", 0.6674, 0.8346, 0.6174], ["Si", 0.5013, 0.9993, 0.617], ["Si", 0.6667, 0.3324, 0.6157], ["Si", 0.8324, 0.6625, 0.6168], ["Si", 0.8333, 0.1669, 0.6157], ["C", 0.1667, 0.6652, 0.6019], ["C", 0.3335, 0.9993, 0.6037], ["C", 0.1674, 0.1666, 0.6038], ["C", 0.3328, 0.4996, 0.6025], ["C", 0.5003, 0.8328, 0.6028], ["C", 0.5011, 0.3339, 0.6023], ["C", 0.6658, 0.6661, 0.6039], ["C", 0.832, 0.9998, 0.6021], ["C", 0.6659, 0.1658, 0.6024], ["C", 0.8336, 0.4979, 0.602], ["C", 0.9992, 0.8324, 0.6033], ["C", 0.0, 0.3327, 0.6022], ["Si", 0.1666, 0.6662, 0.5598], ["Si", 0.3334, 0.9999, 0.5607], ["Si", 0.1669, 0.1667, 0.5607], ["Si", 0.3332, 0.4998, 0.5601], ["Si", 0.5002, 0.8333, 0.5602], ["Si", 0.5002, 0.3335, 0.5601], ["Si", 0.6663, 0.6665, 0.5607], ["Si", 0.8327, 0.9997, 0.56], ["Si", 0.6663, 0.1663, 0.56], ["Si", 0.8333, 0.4994, 0.5599], ["Si", 0.9998, 0.8331, 0.5605], ["Si", 0.0, 0.3332, 0.56], ["C", 0.1667, 0.5, 0.5461], ["C", 0.3333, 0.8333, 0.5461], ["C", 0.1667, 1.0, 0.5461], ["C", 0.3333, 0.3333, 0.5461], ["C", 0.5, 0.6667, 0.5461], ["C", 0.5, 0.1667, 0.5461], ["C", 0.6667, 0.5, 0.5461], ["C", 0.8333, 0.8333, 0.5461], ["C", 0.6667, 1.0, 0.5461], ["C", 0.8333, 0.3333, 0.5461], ["C", 0.0, 0.6667, 0.5461], ["C", 0.0, 0.1667, 0.5461], ["Si", 0.1667, 0.5, 0.5035], ["Si", 0.3333, 0.8333, 0.5035], ["Si", 0.1667, 1.0, 0.5035], ["Si", 0.3333, 0.3333, 0.5035], ["Si", 0.5, 0.6667, 0.5035], ["Si", 0.5, 0.1667, 0.5035], ["Si", 0.6667, 0.5, 0.5035], ["Si", 0.8333, 0.8333, 0.5035], ["Si", 0.6667, 1.0, 0.5035], ["Si", 0.8333, 0.3333, 0.5035], ["Si", 0.0, 0.6667, 0.5035], ["Si", 0.0, 0.1667, 0.5035], ["C", 0.1667, 0.6667, 0.4893], ["C", 0.3333, 0.0, 0.4893], ["C", 0.1667, 0.1667, 0.4893], ["C", 0.3333, 0.5, 0.4893], ["C", 0.5, 0.8333, 0.4893], ["C", 0.5, 0.3333, 0.4893], ["C", 0.6667, 0.6667, 0.4893], ["C", 0.8333, 0.0, 0.4893], ["C", 0.6667, 0.1667, 0.4893], ["C", 0.8333, 0.5, 0.4893], ["C", 0.0, 0.8333, 0.4893], ["C", 0.0, 0.3333, 0.4893], ["Si", 0.1667, 0.6667, 0.4468], ["Si", 0.3333, 0.0, 0.4468], ["Si", 0.1667, 0.1667, 0.4468], ["Si", 0.3333, 0.5, 0.4468], ["Si", 0.5, 0.8333, 0.4468], ["Si", 0.5, 0.3333, 0.4468], ["Si", 0.6667, 0.6667, 0.4468], ["Si", 0.8333, 0.0, 0.4468], ["Si", 0.6667, 0.1667, 0.4468], ["Si", 0.8333, 0.5, 0.4468], ["Si", 0.0, 0.8333, 0.4468], ["Si", 0.0, 0.3333, 0.4468], ["C", 1.0, 0.5, 0.4328], ["C", 0.1667, 0.8333, 0.4328], ["C", 0.0, 0.0, 0.4328], ["C", 0.1667, 0.3333, 0.4328], ["C", 0.3333, 0.6667, 0.4328], ["C", 0.3333, 0.1667, 0.4328], ["C", 0.5, 0.5, 0.4328], ["C", 0.6667, 0.8333, 0.4328], ["C", 0.5, 1.0, 0.4328], ["C", 0.6667, 0.3333, 0.4328], ["C", 0.8333, 0.6667, 0.4328], ["C", 0.8333, 0.1667, 0.4328], ["Si", 1.0, 0.5, 0.3901], ["Si", 0.1667, 0.8333, 0.3901], ["Si", 0.0, 0.0, 0.3901], ["Si", 0.1667, 0.3333, 0.3901], ["Si", 0.3333, 0.6667, 0.3901], ["Si", 0.3333, 0.1667, 0.3901], ["Si", 0.5, 0.5, 0.3901], ["Si", 0.6667, 0.8333, 0.3901], ["Si", 0.5, 1.0, 0.3901], ["Si", 0.6667, 0.3333, 0.3901], ["Si", 0.8333, 0.6667, 0.3901], ["Si", 0.8333, 0.1667, 0.3901], ["C", 0.1667, 0.6667, 0.3759], ["C", 0.3333, 0.0, 0.3759], ["C", 0.1667, 0.1667, 0.3759], ["C", 0.3333, 0.5, 0.3759], ["C", 0.5, 0.8333, 0.3759], ["C", 0.5, 0.3333, 0.3759], ["C", 0.6667, 0.6667, 0.3759], ["C", 0.8333, 0.0, 0.3759], ["C", 0.6667, 0.1667, 0.3759], ["C", 0.8333, 0.5, 0.3759], ["C", 0.0, 0.8333, 0.3759], ["C", 0.0, 0.3333, 0.3759], ["H", 0.1667, 0.6667, 0.3519], ["H", 0.3333, 0.0, 0.3519], ["H", 0.1667, 0.1667, 0.3519], ["H", 0.3333, 0.5, 0.3519], ["H", 0.5, 0.8333, 0.3519], ["H", 0.5, 0.3333, 0.3519], ["H", 0.6667, 0.6667, 0.3519], ["H", 0.8333, 0.0, 0.3519], ["H", 0.6667, 0.1667, 0.3519], ["H", 0.8333, 0.5, 0.3519], ["H", 0.0, 0.8333, 0.3519], ["H", 0.0, 0.3333, 0.3519], ["Si", 0.9963, 0.4945, 0.0], ["Si", 0.1656, 0.8335, 0.0002], ["Si", 0.0033, 0.0019, 0.0009], ["Si", 0.1637, 0.332, 0.0006], ["Si", 0.3358, 0.667, 0.9989], ["Si", 0.3344, 0.167, 0.0005], ["Si", 0.5015, 0.5047, 0.9993], ["Si", 0.6669, 0.8355, 0.9999], ["Si", 0.5027, 0.0032, 0.9996], ["Si", 0.6656, 0.3338, 0.0005], ["Si", 0.8312, 0.6656, 0.0009], ["Si", 0.8306, 0.1669, 0.0019], ["C", 0.1663, 0.6653, 0.0122], ["C", 0.3341, 0.9996, 0.014], ["C", 0.169, 0.1687, 0.0145], ["C", 0.3325, 0.4996, 0.0134], ["C", 0.4998, 0.835, 0.0137], ["C", 0.4996, 0.3359, 0.0136], ["C", 0.6663, 0.6694, 0.0145], ["C", 0.8343, 0.0005, 0.0138], ["C", 0.6655, 0.1683, 0.015], ["C", 0.8329, 0.4991, 0.0143], ["C", 0.9993, 0.8327, 0.0144], ["C", 0.9987, 0.3317, 0.0154], ["Si", 0.1667, 0.6663, 0.056], ["Si", 0.3337, 0.9997, 0.0565], ["Si", 0.1673, 0.1673, 0.0568], ["Si", 0.3333, 0.4998, 0.0563], ["Si", 0.4997, 0.8335, 0.0563], ["Si", 0.4997, 0.334, 0.0564], ["Si", 0.6663, 0.6673, 0.0566], ["Si", 0.8334, 0.9996, 0.0566], ["Si", 0.6662, 0.1671, 0.057], ["Si", 0.8332, 0.4994, 0.0567], ["Si", 0.9997, 0.8331, 0.0567], ["Si", 0.9996, 0.3329, 0.0572], ["C", 0.1667, 0.5, 0.0707], ["C", 0.3333, 0.8333, 0.0707], ["C", 0.1667, 1.0, 0.0707], ["C", 0.3333, 0.3333, 0.0707], ["C", 0.5, 0.6667, 0.0707], ["C", 0.5, 0.1667, 0.0707], ["C", 0.6667, 0.5, 0.0707], ["C", 0.8333, 0.8333, 0.0707], ["C", 0.6667, 1.0, 0.0707], ["C", 0.8333, 0.3333, 0.0707], ["C", 0.0, 0.6667, 0.0707], ["C", 0.0, 0.1667, 0.0707], ["Si", 0.1667, 0.5, 0.1133], ["Si", 0.3333, 0.8333, 0.1133], ["Si", 0.1667, 1.0, 0.1133], ["Si", 0.3333, 0.3333, 0.1133], ["Si", 0.5, 0.6667, 0.1133], ["Si", 0.5, 0.1667, 0.1133], ["Si", 0.6667, 0.5, 0.1133], ["Si", 0.8333, 0.8333, 0.1133], ["Si", 0.6667, 1.0, 0.1133], ["Si", 0.8333, 0.3333, 0.1133], ["Si", 0.0, 0.6667, 0.1133], ["Si", 0.0, 0.1667, 0.1133], ["C", 0.1667, 0.6667, 0.1275], ["C", 0.3333, 0.0, 0.1275], ["C", 0.1667, 0.1667, 0.1275], ["C", 0.3333, 0.5, 0.1275], ["C", 0.5, 0.8333, 0.1275], ["C", 0.5, 0.3333, 0.1275], ["C", 0.6667, 0.6667, 0.1275], ["C", 0.8333, 0.0, 0.1275], ["C", 0.6667, 0.1667, 0.1275], ["C", 0.8333, 0.5, 0.1275], ["C", 0.0, 0.8333, 0.1275], ["C", 0.0, 0.3333, 0.1275], ["Si", 0.1667, 0.6667, 0.17], ["Si", 0.3333, 0.0, 0.17], ["Si", 0.1667, 0.1667, 0.17], ["Si", 0.3333, 0.5, 0.17], ["Si", 0.5, 0.8333, 0.17], ["Si", 0.5, 0.3333, 0.17], ["Si", 0.6667, 0.6667, 0.17], ["Si", 0.8333, 0.0, 0.17], ["Si", 0.6667, 0.1667, 0.17], ["Si", 0.8333, 0.5, 0.17], ["Si", 0.0, 0.8333, 0.17], ["Si", 0.0, 0.3333, 0.17], ["C", 1.0, 0.5, 0.1841], ["C", 0.1667, 0.8333, 0.1841], ["C", 0.0, 0.0, 0.1841], ["C", 0.1667, 0.3333, 0.1841], ["C", 0.3333, 0.6667, 0.1841], ["C", 0.3333, 0.1667, 0.1841], ["C", 0.5, 0.5, 0.1841], ["C", 0.6667, 0.8333, 0.1841], ["C", 0.5, 1.0, 0.1841], ["C", 0.6667, 0.3333, 0.1841], ["C", 0.8333, 0.6667, 0.1841], ["C", 0.8333, 0.1667, 0.1841], ["Si", 1.0, 0.5, 0.2267], ["Si", 0.1667, 0.8333, 0.2267], ["Si", 0.0, 0.0, 0.2267], ["Si", 0.1667, 0.3333, 0.2267], ["Si", 0.3333, 0.6667, 0.2267], ["Si", 0.3333, 0.1667, 0.2267], ["Si", 0.5, 0.5, 0.2267], ["Si", 0.6667, 0.8333, 0.2267], ["Si", 0.5, 1.0, 0.2267], ["Si", 0.6667, 0.3333, 0.2267], ["Si", 0.8333, 0.6667, 0.2267], ["Si", 0.8333, 0.1667, 0.2267], ["C", 0.1667, 0.6667, 0.2409], ["C", 0.3333, 0.0, 0.2409], ["C", 0.1667, 0.1667, 0.2409], ["C", 0.3333, 0.5, 0.2409], ["C", 0.5, 0.8333, 0.2409], ["C", 0.5, 0.3333, 0.2409], ["C", 0.6667, 0.6667, 0.2409], ["C", 0.8333, 0.0, 0.2409], ["C", 0.6667, 0.1667, 0.2409], ["C", 0.8333, 0.5, 0.2409], ["C", 0.0, 0.8333, 0.2409], ["C", 0.0, 0.3333, 0.2409], ["H", 0.1667, 0.6667, 0.265], ["H", 0.3333, 0.0, 0.265], ["H", 0.1667, 0.1667, 0.265], ["H", 0.3333, 0.5, 0.265], ["H", 0.5, 0.8333, 0.265], ["H", 0.5, 0.3333, 0.265], ["H", 0.6667, 0.6667, 0.265], ["H", 0.8333, 0.0, 0.265], ["H", 0.6667, 0.1667, 0.265], ["H", 0.8333, 0.5, 0.265], ["H", 0.0, 0.8333, 0.265], ["H", 0.0, 0.3333, 0.265], ["O", 0.652, 0.3323, 0.9632], ["O", 0.0062, 0.5785, 0.8046], ["O", 0.9428, 0.7002, 0.8602], ["Be", 0.0353, 0.6454, 0.7716], ["Ti", 0.4935, 0.7402, 0.7694], ["Ti", 0.1553, 0.6732, 0.6794], ["O", 0.1665, 0.4601, 0.8493], ["O", 0.9982, 0.6559, 0.7014], ["Ti", 0.1573, 0.9857, 0.942], ["Be", 0.5417, 0.0102, 0.8781], ["Ti", 0.0612, 0.0775, 0.8262], ["O", 0.3927, 0.9569, 0.8601], ["O", 0.8325, 0.5593, 0.9114], ["O", 0.566, 0.5323, 0.8569], ["O", 0.4755, 0.4795, 0.6538], ["O", 0.0183, 0.9012, 0.9116], ["O", 0.6534, 0.6446, 0.9126], ["O", 0.1633, 0.3484, 0.6537], ["O", 0.761, 0.6804, 0.8116], ["Ti", 0.8598, 0.5925, 0.8276], ["Ti", 0.1983, 0.4103, 0.8876], ["O", 0.0617, 0.4229, 0.9086], ["O", 0.0034, 0.5008, 0.6532], ["Be", 0.5333, 0.5688, 0.8876], ["Be", 0.2872, 0.8063, 0.7376], ["Ti", 0.483, 0.3159, 0.6828], ["O", 0.5182, 0.0006, 0.654], ["O", 0.3576, 0.6672, 0.962], ["O", 0.3577, 0.5533, 0.7556], ["O", 0.822, 0.1663, 0.9649], ["O", 0.317, 0.0602, 0.9121], ["O", 0.3519, 0.9974, 0.7968], ["Ti", 0.9585, 0.0464, 0.8893], ["Ti", 0.4989, 0.1822, 0.9342], ["Ti", 0.4721, 0.9467, 0.818], ["O", 0.8359, 0.1745, 0.6529], ["O", 0.6623, 0.4718, 0.7], ["O", 0.6908, 0.7955, 0.7644], ["Ti", 0.3377, 0.4925, 0.6826], ["Be", 0.5732, 0.3879, 0.8539], ["O", 0.1649, 0.8466, 0.963], ["O", 0.6587, 0.8431, 0.9626], ["O", 0.1485, 0.2309, 0.8982], ["O", 0.1638, 0.808, 0.6529], ["O", 0.48, 0.6673, 0.6987], ["Ti", 0.8485, 0.9748, 0.6821], ["O", 0.4391, 0.2388, 0.8573], ["O", 0.5917, 0.1028, 0.9085], ["O", 0.1931, 0.2507, 0.814], ["Ti", 0.3121, 0.3769, 0.7824], ["O", 0.9834, 0.4628, 0.9637], ["O", 0.3888, 0.5448, 0.9026], ["O", 0.6627, 0.9942, 0.6991], ["O", 0.3111, 0.2203, 0.7646], ["Ti", 0.7821, 0.0928, 0.8243], ["O", 0.3574, 0.1846, 0.654], ["Ti", 0.9924, 0.3191, 0.943], ["O", 0.8542, 0.0976, 0.9154], ["O", 0.7183, 0.4243, 0.8386], ["O", 0.3173, 0.7991, 0.7007], ["O", 0.0279, 0.0115, 0.9645], ["Ti", 0.006, 0.8257, 0.7281], ["O", 0.8176, 0.6495, 0.9648], ["O", 0.9304, 0.7025, 0.7608], ["Ti", 0.9988, 0.3192, 0.682], ["O", 0.4448, 0.8472, 0.7494], ["O", 0.5519, 0.8431, 0.9135], ["O", 0.1413, 0.3241, 0.9636], ["Ti", 0.4976, 0.6758, 0.9368], ["Ti", 0.8663, 0.7364, 0.8935], ["O", 0.3342, 0.1535, 0.9633], ["O", 0.6694, 0.8478, 0.6546], ["O", 0.0062, 0.9643, 0.7519], ["O", 0.6389, 0.0482, 0.7967], ["Ti", 0.2282, 0.0266, 0.7733], ["O", 0.4367, 0.7673, 0.8079], ["O", 0.127, 0.0282, 0.8601], ["O", 0.1617, 0.4891, 0.6988], ["O", 0.5225, 0.0229, 0.9626], ["O", 0.6676, 0.3294, 0.6533], ["O", 0.2095, 0.9103, 0.7392], ["O", 0.9672, 0.1593, 0.7004], ["O", 0.8743, 0.8483, 0.7031], ["Ti", 0.8588, 0.8424, 0.7811], ["O", 0.475, 0.4932, 0.801], ["O", 0.3341, 0.6691, 0.6533], ["O", 0.0781, 0.9401, 0.8027], ["O", 0.947, 0.1257, 0.8536], ["Be", 0.2049, 0.5383, 0.757], ["O", 0.9786, 0.9989, 0.6528], ["Ti", 0.661, 0.1595, 0.6825], ["Ti", 0.499, 0.83, 0.6832], ["Ti", 0.6678, 0.0068, 0.9346], ["O", 0.5422, 0.3414, 0.915], ["O", 0.135, 0.4125, 0.7809], ["Ti", 0.3111, 0.07, 0.8702], ["O", 0.827, 0.638, 0.6528], ["O", 0.5259, 0.1811, 0.7007], ["O", 0.818, 0.8652, 0.8773], ["O", 0.1628, 0.6547, 0.7537], ["O", 0.6373, 0.0101, 0.852], ["O", 0.8705, 0.995, 0.805], ["O", 0.3567, 0.3576, 0.7028], ["Be", 0.597, 0.5808, 0.8232], ["Ti", 0.6914, 0.5111, 0.9372], ["O", 0.834, 0.3313, 0.6966], ["Ti", 0.0605, 0.4371, 0.8159], ["Ti", 0.8189, 0.5082, 0.6812], ["O", 0.8845, 0.2887, 0.8197], ["O", 0.5163, 0.5263, 0.9623]]}, "definitions": "The barrier for holes is the channel's valence edge less the insulator's, and that for electrons is the insulator's conduction edge less the channel's. By our own rule, the glass's valence edge passes over one filled level for every 20 anions, which in oxides usually puts it 0.2 to 0.7 eV under the highest, and with nitrogen can put it further. Its conduction edge passes over up to as many empty levels that are spread over fewer than ten atoms.", "run_times": ["r²SCAN and HSE06 on the channel's crystal (8 atoms): 8 s on 16 vCPUs (Intel Xeon).", "melt, quench and vibrations of the glass with PET-MAD, 6 runs (112 atoms): 3,502 to 3,728 s each on 4 vCPUs (AMD EPYC).", "r²SCAN relaxation of the glass in the DFT code, 6 runs (112 atoms): 191 to 747 s each on 16 vCPUs (AMD EPYC).", "levels of the glass in the DFT code, once with HSE06 and twice with dielectric-dependent PBE0, 6 runs (112 atoms): 295 to 376 s each on 16 vCPUs (AMD EPYC).", "melt and quench of the insulator on the channel with PET-MAD, 10 runs (278 atoms): 843 to 2,107 s each on 16 vCPUs (AMD EPYC, Intel Xeon).", "r²SCAN relaxation of the stack in the DFT code, 10 runs (374 atoms): 206 to 611 s each on 16 vCPUs (AMD EPYC, Intel Xeon)."]}